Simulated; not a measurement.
{"formula": "NaVO3", "space_group": "C2/c", "property": "lattice thermal conductivity", "of": {"temperature_K": 600}, "method": {"name": "the phonons' Boltzmann equation with three-phonon, four-phonon and isotope scattering, and wave-like tunnelling between branches, on forces from r²SCAN", "program": "The DFT code, phono3py 4.13 and FourPhonon 1.3, with our own scripts for the force constants", "known_error": "In our tests near 300 K, some in PBEsol, crystals that were too anharmonic for this method or had imaginary modes came out at 0.3 to 4 times the measured value."}, "notes": ["An element's sites are numbered in the order in which the structure lists them.", "Wavevectors q are in the reciprocal axes of the conventional cell.", "The remaining notes are on the crystal's structure and ground state.", "A measured crystal that otherwise matches it is reported with a distortion to a lower symmetry, which the calculated one lacks.", "In a chromate or an alkali metal's vanadate, the gap in r²SCAN can be too wide, as four were by 15 to 23% in our tests."], "caution": "Some of these results are doubtful; see the notes after them.", "structure": {"cell": {"a": 10.615, "b": 9.424, "c": 5.877, "beta": 109.62}, "sites": [["Na", "4e", 0, 0.088, 0.25], ["Na", "4e", 0, 0.7159, 0.25], ["V", "8f", 0.2078, 0.4102, 0.2327], ["O", "8f", 0.1276, 0.1001, 0.6662], ["O", "8f", 0.1434, 0.2513, 0.1738], ["O", "8f", 0.1476, 0.4967, 0.4498]], "relaxed_in": "r²SCAN", "starting_structure": "a measured one from the Crystallography Open Database"}, "values": {"conductivity_W_per_m_K": null}, "ground_state": {"method": "r²SCAN", "program": "dft", "energy_above_hull_meV_per_atom": 0, "magnetic_order": "none"}, "notes_on_the_results": {"notes": ["The conductivity isn't settled, since at 600 K the calculated widths of its phonons are on average 17.8% of their frequencies, counting none as over 100%, and we trust this perturbation theory only up to 8%. Without four-phonon scattering, whose calculated rates are unsure once they are so high, the mean width would be 8.9%. The fitted force constants give no imaginary phonon.", "The solution itself came to 1.15 W/(m K), as a mean over directions. That and the figures below may be far off, and count as no values. In our tests, crystals that were too anharmonic mostly came out at 0.4 to 0.9 times their measured conductivities, but CuI at 4 times. The force constants were fitted to the forces in 70 randomly displaced supercells, with Born charges found by perturbation theory with r²SCAN.", "By direction, the solution came to 0.96 W/(m K) along a, 0.90 along b and 1.73 along c, and its principal values are 0.83, 0.90 and 1.73. The lowest lies 2° from the normal to b and c.", "The heat capacity is 2.72 MJ/(m³ K). In displacements as large as classical thermal motion's, the cubic forces are 23% of the harmonic ones. The strongest bonds set that figure, which says little of a loosely held atom. Over all the modes, most of which carry little heat, the phonons' widths are on average 17.8% of their frequencies, and would be 8.9% without four-phonon scattering. Four-phonon collisions make 51% of the scattering of those that carry the heat.", "Half of the heat is carried by phonons below 201 cm⁻¹, and nine tenths below 854, in a spectrum that reaches 1038 and whose widest gap runs from 558 to 675. Half is carried by free paths of over 1.0 nm, in modes that hold 2.6% of the heat capacity. Half is carried by phonons that are faster than 2.8 km/s, and half by those that live longer than 0.23 ps. These medians follow whichever modes still carry the heat, so more scattering can raise them. Those figures are of the mean over directions. In the worst one, half of the heat is carried by modes that hold 0.48% of the heat capacity, and the carriers' velocities have a median component that way of 1.9 km/s, and their lifetimes a median of 0.32 ps. In the best, those are 2.2%, 2.8 km/s and 0.20 ps.", "By frequency, in steps of 100 cm⁻¹ from zero, the shares of the heat are 38, 12, 5, 3, 0, 4, 1, 21, 10 and 5%, with 1% above 1000. By branch, counted from the lowest at each wavevector, the first 6 carry 12, 10, 8, 2, 2 and 2%, and the other 54 together 63%.", "These are the 8 modes with the largest shares of the heat on this mesh of 350 wavevectors, each with its number of equivalent wavevectors, its frequency, speed and lifetime, and their joint share: branch 3 at q = (1/5, 0, 0), ×2, 30 cm⁻¹, 4.7 km/s, 3.0 ps, 1.8%; branch 2 at q = (0, 0, 1/7), ×2, 23 cm⁻¹, 2.8 km/s, 5.8 ps, 1.6%; branch 1 at q = (0, 1/5, 0), ×2, 18 cm⁻¹, 2.5 km/s, 7.8 ps, 1.4%; branch 1 at q = (0, 0, 1/7), ×2, 21 cm⁻¹, 2.6 km/s, 6.2 ps, 1.4%; branch 3 at q = (0, 1/5, 0), ×2, 25 cm⁻¹, 3.4 km/s, 3.0 ps, 1.0%; branch 2 at q = (0, 1/5, 1/7), ×4, 32 cm⁻¹, 3.2 km/s, 1.9 ps, 1.0%; branch 1 at q = (1/5, 1/5, 0), ×4, 17 cm⁻¹, 1.9 km/s, 5.8 ps, 1.0%; branch 52 at q = (0, 0, 1/7), ×2, 868 cm⁻¹, 17 km/s, 0.25 ps, 1.0%. The modes nearest Γ also stand for the longer waves that the mesh misses, so their shares, and those of the lowest frequencies, depend on the mesh. The four-phonon rates are sampled at random, so the lifetime and share of a mode that is scattered mostly that way can be far off.", "It would be 65% higher without four-phonon scattering, the same with one isotope of each element, and the same by relaxation times, which treat every collision as resisting the flow. Tunnelling between modes gives 56% of it, or 0.65 W/(m K), which is left out of the shares of the heat above. Our own correction for the longest sound waves, which phono3py's mesh samples poorly, gives 3% of the conductivity. In grains of 100 nm, whose walls scatter every phonon, it is 1.14 W/(m K), or 99% as much. That includes 0.65 W/(m K) of tunnelling, which was calculated again with the walls' scattering added to the modes' widths. Of the heat in those grains, tunnelling aside, half is carried below 218 cm⁻¹ and nine tenths below 857, and the lowest three branches carry 29%. With tunnelling, the conductivity within such a grain is 0.94 W/(m K) along a, 0.88 along b and 1.70 along c. Tunnelling isn't calculated again for the mean values without four-phonon scattering and with one isotope of each element, but is held at 0.65 W/(m K).", "By the fitted force constants, the lowest optical mode at Γ is 57 cm⁻¹, moving the atoms mostly along b, with 48% of its kinetic energy on O (29% on O2 and 16% on O3) and 47% on V; and the lowest mode of the waves that double the cell, at the zone-boundary point q = (1, 0, 0), is 30 cm⁻¹, with 63% of its kinetic energy on O (52% on O3), 27% on V and 10% on Na. Under 40 cm⁻¹ the fit can be off by tens of cm⁻¹, and can hide a weak instability. A mode can be low because its atoms are heavy, so these shares needn't show which atom is held most loosely.", "At 600 K its phonons are strongly damped. Heat then also shifts their frequencies, which is left out, and can change the value by a third or more. The widths and the four-phonon share may be too high, and the conductivity too low, since the crystal has stiff bonds, with phonons up to 1038 cm⁻¹, and where such bonds swing, as in a molecular ion, this method can overstate four-phonon scattering.", "A separate calculation of its harmonic spectrum, by frozen waves, found no imaginary mode at its own wavevectors.", "The remaining notes are on the crystal's structure and ground state.", "The crystal's relaxation began in space group Cc with 20 atoms in the primitive cell, and ended within 0.03 Å of the higher symmetry of space group C2/c."]}, "run_times": {"this_property": ["Drawing of randomly displaced supercells: 1 s on 4 vCPUs (AMD EPYC).", "r²SCAN single point, 68 runs: from 7 s (80 atoms, 3 k-points) to 23 s (100 atoms, 6 k-points) on 16 vCPUs (AMD EPYC), summing to 14 min.", "r²SCAN single point, 6 runs: from 15 s (80 atoms, 2 k-points) to 18 s (60 atoms, 4 k-points) on 4 vCPUs (AMD EPYC), summing to 97 s.", "r²SCAN DFPT permittivity and Born charges with their ground state (20 atoms, 36 k-points, further k-points of its own for the field's response): 15 s on 16 vCPUs (AMD EPYC).", "phono3py and FourPhonon, phonon Boltzmann transport with three-phonon scattering and randomly sampled four-phonon processes, after a fit of force constants to given forces (20 atoms, 350 three-phonon q-points): 4.7 min on 16 vCPUs (Intel Xeon).", "Together these used 5.1 vCPU-hours."]}}